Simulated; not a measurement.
{"formula": "ZnFeSi4O10", "space_group": "P4/ncc", "property": "magnetic ground state among collinear orders", "method": {"name": "r²SCAN+U (U = 2.5 eV on Fe)", "program": "dft", "known_error": "On oxides and halides with a U in our tests, it told rightly whether a magnet has a net moment or is an antiferromagnet in 158 of 184, missed measured ordered moments by 0.3 μB on average, and gave an order to 10 of 11 that really have none. Its competing phases and elements may have used any of our builds. Put on one zero, their energies agreed within 0.13 meV per atom in nine of ten, but about one magnetic run in fifty ended in another state."}, "notes": ["The moments are spins alone, and a site's is that within a sphere whose radius is about 0.4 of its atom's shortest bond.", "A label such as O3 counts that element's sites, in the structure's order.", "In our tests on oxides, the gap in r²SCAN with a U missed measured ones by 0.5 eV on average, and was about as often too wide as too narrow."], "caution": "Some of these results are doubtful; see the notes after them.", "structure": {"origin_choice": 2, "cell": {"a": 7.228, "c": 14.781}, "sites": [["Zn", "4b", 0.75, 0.25, 0], ["Fe", "4c", 0.25, 0.25, 0.0658], ["Si", "16g", 0.0135, 0.5941, 0.145], ["O", "8f", 0.5649, 0.4351, 0.25], ["O", "16g", 0.0024, 0.1862, 0.8737], ["O", "16g", 0.0213, 0.6666, 0.4255]], "relaxed_in": "r²SCAN+U (U = 2.5 eV on Fe)", "starting_structure": "a calculated one from the Materials Project"}, "values": {"magnetic_order": "antiferromagnetic", "kind_of_order_is_decided_in_this_method": false, "net_moment_μB_per_formula_unit": 0.0, "site_moments_μB": {"Fe": [3.48, -3.48], "O3": [0.04, -0.04]}, "list_of_orders": [{"order": "spins opposed in half of the Fe–Fe pairs at 5.47 Å, all at 7.23 Å and all at 7.39 Å", "energy_meV_per_magnetic_atom": -0.3}, {"order": "spins opposed in half of the Fe–Fe pairs at 5.47 Å, all at 7.23 Å and half at 7.39 Å", "energy_meV_per_magnetic_atom": -0.3}, {"order": "spins opposed in half of the Fe–Fe pairs at 5.47 Å, all at 7.23 Å and none at 7.39 Å", "energy_meV_per_magnetic_atom": -0.3}, {"order": "the ground state's order (spins opposed in all of the Fe–Fe pairs at 5.47 Å, none at 7.23 Å and none at 7.39 Å)", "energy_meV_per_magnetic_atom": -0.2}, {"order": "parallel spins", "energy_meV_per_magnetic_atom": 0}]}, "ground_state": {"method": "r²SCAN+U", "program": "dft", "energy_above_hull_meV_per_atom": 60}, "notes_on_the_results": {"notes": ["By their coarse meshes of k-points, the list's energies can be several meV off.", "The lowest orders that were compared lie within 1 meV per magnetic atom of each other, so in this method the crystal would order only below about 10 K, if at all, unless other pairs of spins couple more strongly.", "The magnetic order is undecided, since the lowest states are too close to rank with confidence. One of them has a net moment of 2.0 μB per formula unit, and the values are for another. Spins are opposed in all of the Fe–Fe pairs at 5.47 Å and in none at 7.23 Å. The spins form alternating (100) layers, 3.6 Å apart.", "This is the lowest state found from 13 collinear starts. The list's distances and energies, per Fe, are from rougher runs with fewer k-points, on the structure relaxed from parallel spins. With the full k-points, and relaxed only where that promised a gain, this state lies 0.2 meV per Fe below parallel spins. Relaxing this order promised next to no gain, so its structure is the one to which the parallel start relaxed. The gap depends on the order: in r²SCAN+U and on the same k-points, another state, with a net moment of 2.0 μB per formula unit, has a gap that is 0.09 eV narrower. In the rougher runs, an opposed order at −0.2 meV per Fe has a gap in r²SCAN+U that is 0.16 eV wider than parallel spins'. The list leaves out further states, from −0.2 up.", "The electrons with a U may settle in several states, and this is the lowest that a search found in this cell."]}}